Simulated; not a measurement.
{"formula": "ZnGa2Te4", "space_group": "I-4", "property": "point defect", "of": {"defect": "Zn on Ga's site", "site": ["Ga", "2c", 0, 0.5, 0.25]}, "method": {"name": "r²SCAN+rVV10 supercell at one k-point, searched from several starting structures in PBEsol, corrected for its size, and set against HSE06's band edges", "program": "VASP 6.6.1, with our DFT code for the band edges and the permittivity, and pydefect 0.10.1 for the correction"}, "notes": ["Only the nearest neighbours are listed, so longer bonds may be left out.", "The remaining notes are on the crystal's structure and ground state.", "The gap in r²SCAN+rVV10 is typically 20 to 30% too narrow, by our tests.", "With spin–orbit coupling a gap in r²SCAN+rVV10 is usually too narrow, so it needn't be nearer the real one than the gap without."], "caution": "Some of these results are doubtful; see the notes after them.", "values": {"host_band_gap_eV": 1.8, "stable_charges": [0, -1], "transition_levels": [{"charges": "0/-1", "above_valence_band_eV": 0.05, "below_conduction_band_eV": 1.76, "kind": "shallow acceptor"}], "formation_energy_with_fermi_level_at_valence_band_top_eV": {"0": 0.88, "-1": 0.92}, "formation_energy_with_fermi_level_in_mid_gap_eV": 0.02, "growth_for_these_energies": {"favours_the_defect": "most", "chemical_potentials_from_elements_at_0_K_eV": {"Zn": -1.07, "Ga": -1.03}, "in_equilibrium_with": ["elemental Te", "solid ZnTe from the Materials Project"]}, "opposite_growth": {"chemical_potentials_from_elements_at_0_K_eV": {"Zn": -0.95, "Ga": -0.58}, "in_equilibrium_with": ["solid Ga₇Te₁₀ from the Materials Project", "solid GaTe from the Materials Project"], "adds_to_formation_energy_eV": 0.34}}, "structure": {"cell": {"a": 5.971, "c": 11.811}, "sites": [["Zn", "2a", 0, 0, 0], ["Ga", "2b", 0, 0, 0.5], ["Ga", "2c", 0, 0.5, 0.25], ["Te", "8g", 0.2327, 0.2645, 0.6335]], "relaxed_in": "r²SCAN+rVV10", "starting_structure": "a calculated one from the Materials Project"}, "ground_state": {"method": "r²SCAN+rVV10", "program": "our DFT code", "energy_above_hull_meV_per_atom": 0, "magnetic_order": "none"}, "notes_on_the_results": {"notes": ["Charges from +1 to −1 were calculated, in a supercell of 56 atoms whose images lie 11.9 Å apart. There, at one mean-value k-point, away from Γ, VASP relaxed nine defect structures with PBEsol, and then, with r²SCAN+rVV10, the best at each charge that the defect held. A relaxation stops, often at its first step in the second functional, once it is predicted to gain under 4 meV more in the first or 8 meV in the second, and that gain is counted. One that runs out of steps may have up to 50 meV left. The size correction (after Kumagai and Oba) uses a static permittivity of 11.4 to 11.9 by axis. Of two sites it is on the one that is lowest at a charge of −1, by 0.00 eV in PBEsol. Its other charges were started only there, and on another site its levels may differ.", "Aligned by the mean electrostatic potential, HSE06's valence-band top lies 0.21 eV below r²SCAN+rVV10's, and its conduction-band bottom 0.22 eV above r²SCAN+rVV10's, whose gap is 1.37 eV with the supercell's settings. These values leave out spin–orbit coupling, which narrows the ground state's gap by 0.27 eV. Unless it is said below, a deep level stays put while those edges move, so its depth changes by that edge's shift.", "The level (0/−1) is shallow: no deeper state of its hole was found by a search that began in PBEsol, and a hydrogen-like model with a calculated band mass of 0.46 free-electron masses binds it by roughly 0.046 eV.", "At a charge of −1, it has 4 Te at 2.63 Å, where Ga had 4 Te at 2.63 Å.", "With the Fermi level less than 0.88 eV below the conduction-band bottom its energy is below zero, so it would form until it had pushed the Fermi level back."], "on_the_method": {"known_error": "This sort of defect wasn't checked systematically, but donors' levels deeper than 0.1 eV were 0.4 eV from measured ones on average, and anion vacancies' 0.6 eV; formation energies were 0.5 eV off for Schottky and Frenkel pairs, nearly all in halides, and a like calculation of neutral oxygen vacancies was 0.8 eV off."}}, "run_times": {"this_property": ["Our DFT code, r²SCAN single point, 2 runs (7 atoms): 6 s (4×4×4 k-mesh) and 13 s (200 k-points) on 4 vCPUs.", "Our DFT code, r²SCAN single point with band energies, 2 runs (7 atoms, 4×4×4 k-mesh): 8 s (bands at 27 k-points) and 18 s (bands at 62 k-points) on 4 vCPUs.", "Our DFT code, HSE06 single point with band energies (7 atoms, 75 k-points, bands at 4 k-points): 1.8 min on 16 vCPUs (AMD EPYC).", "Our DFT code, r²SCAN single point with band energies (7 atoms, 5×5×5 k-mesh, bands at 4 k-points): 9 s on 4 vCPUs (AMD EPYC).", "Our DFT code, r²SCAN DFPT Γ-point phonons, permittivity and Born charges with their ground state (7 atoms, 75 k-points, 7×7×7 k-mesh for the density and further k-points of its own for the field's response): 65 s on 16 vCPUs (AMD EPYC).", "pydefect, finite-size charge corrections, 8 runs: 2 s each on 4 vCPUs (Intel Xeon), summing to 16 s.", "Its runs, timed or not, include those on the perfect crystal, and any on an element, but not those behind its hull of competing phases."]}}